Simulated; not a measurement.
{"material": "amorphous SrZrO₃ on GaN", "family": "amorphous insulators on GaN and silicon carbide", "design": {"channel": "GaN", "host": "Sr", "guest": "Zr", "share": 0.5, "nitrogen": 0}, "what": "one periodic stack of amorphous SrZrO₃ and GaN(0001), with two interfaces", "formula": "Ga120Sr21Zr21H18N120O72", "method": "Quenched from the melt with the learned potential PET-MAD, and partly relaxed in r²SCAN with the channel's inner planes held. The barriers use this stack's line-up, HSE06 edges for the channel, and dielectric-dependent PBE0 edges for the vibrating glass. The channel is two mirrored halves, whose backs are capped with hydrogen and face each other across a gap.", "check_against_measurements": {"summary": "Barriers for holes were compared with 18 photoemission values from three groups, mostly of simple oxides on GaN. A change of insulator within one group's values was 0.63 eV off, against 1.03 eV for predicting no change, but among the metal oxides alone it was hardly better than predicting no change. Barriers for electrons failed the same check (1.6 eV off, no better than no change), and oxynitrides, the interface's own dipole and the other properties are unchecked.", "properties": {"barrier for holes": {"bar": "missed, with an error in a change of 0.63 eV, where 0.5 was allowed and predicting no change gives 1.03", "least_change_taken_as_resolved": "0.65 eV"}}, "failed": {"barrier for electrons": "an error in a change of 1.63 eV, against a bar of 0.50 and 1.60 for predicting no change"}}, "known_limit": "Against 12 measured cases on GaN and SiC, ten of this method's conduction edges were within about 0.8 eV, as often high as low. MgO's was about 3 eV too low, and that of an oxide of Al and Ti 1.5 eV too high. So a change in the barrier for electrons between insulators was no better than predicting none.", "caveats": ["By our own rule, a cell is partly crystallised if its cations' strongest Bragg peak is over half a perfect crystal's. Glassy ones have 0.15 to 0.4 of it, and some lie between.", "The hybrid's gaps of these glasses can miss those of real films by about 2 eV either way. Silica's is 9.9 eV against a measured 8.9 (Afanas'ev and Stesmans, 2000), and MgO's barriers on GaN are 2.3 eV for holes and 0.1 for electrons, against a measured 1.2 and 2.8 (Supardan and colleagues, 2019)."], "against_photoemission": "This very pair wasn't compared. In the check's ZrO₂ on GaN, the insulator's conduction edge over the channel's valence edge is 0.32 eV below one group's measured value, and the barrier for holes is 0.75 eV above one group's measured value. This design may miss by another amount.", "quench_ps": 13.8, "partly_crystallised": false, "strongest_bragg_peak_of_the_cations": 0.474, "barriers_ev": {"electrons": 1.493, "holes": 0.956}, "r2scan_gap_at_one_k_point_ev": 2.163, "largest_force_left_ev_angstrom": 0.075, "structure_from_learned_potential": {"lattice_angstrom": [[9.567, 5.524, 0.0], [-9.567, 5.524, 0.0], [0.0, 0.0, 47.218]], "sites_fractional": [["Ga", 0.0123, 0.5036, 0.594], ["Ga", 0.1645, 0.8376, 0.592], ["Ga", 0.9965, 0.0029, 0.5927], ["Ga", 0.1711, 0.337, 0.5864], ["Ga", 0.3359, 0.6772, 0.5959], ["Ga", 0.3363, 0.1642, 0.5971], ["Ga", 0.5054, 0.5035, 0.5989], ["Ga", 0.667, 0.8359, 0.5957], ["Ga", 0.5084, 0.0116, 0.5934], ["Ga", 0.6661, 0.3503, 0.5942], ["Ga", 0.8354, 0.6655, 0.5863], ["Ga", 0.8377, 0.1751, 0.5973], ["N", 0.1717, 0.673, 0.58], ["N", 0.3355, 0.0022, 0.5804], ["N", 0.1705, 0.1679, 0.5809], ["N", 0.3384, 0.5085, 0.5821], ["N", 0.5036, 0.8393, 0.5812], ["N", 0.492, 0.3353, 0.5812], ["N", 0.6666, 0.6671, 0.5814], ["N", 0.8294, 0.0044, 0.5812], ["N", 0.6755, 0.1834, 0.5812], ["N", 0.8451, 0.5037, 0.5795], ["N", 0.9975, 0.8376, 0.5783], ["N", 0.0031, 0.3348, 0.5795], ["Ga", 0.1677, 0.6672, 0.5391], ["Ga", 0.3345, 0.0011, 0.5393], ["Ga", 0.1681, 0.1653, 0.5387], ["Ga", 0.3365, 0.5036, 0.5394], ["Ga", 0.5004, 0.8343, 0.5397], ["Ga", 0.4981, 0.3333, 0.54], ["Ga", 0.6643, 0.6666, 0.5391], ["Ga", 0.8318, 0.0008, 0.5398], ["Ga", 0.6687, 0.1693, 0.5399], ["Ga", 0.8346, 0.4982, 0.5381], ["Ga", 0.001, 0.8348, 0.5374], ["Ga", 0.998, 0.3327, 0.5384], ["N", 0.0, 0.5, 0.5257], ["N", 0.1667, 0.8333, 0.5257], ["N", 0.0, 0.0, 0.5257], ["N", 0.1667, 0.3333, 0.5257], ["N", 0.3333, 0.6667, 0.5257], ["N", 0.3333, 0.1667, 0.5257], ["N", 0.5, 0.5, 0.5257], ["N", 0.6667, 0.8333, 0.5257], ["N", 0.5, 0.0, 0.5257], ["N", 0.6667, 0.3333, 0.5257], ["N", 0.8333, 0.6667, 0.5257], ["N", 0.8333, 0.1667, 0.5257], ["Ga", 0.0, 0.5, 0.4842], ["Ga", 0.1667, 0.8333, 0.4842], ["Ga", 0.0, 0.0, 0.4842], ["Ga", 0.1667, 0.3333, 0.4842], ["Ga", 0.3333, 0.6667, 0.4842], ["Ga", 0.3333, 0.1667, 0.4842], ["Ga", 0.5, 0.5, 0.4842], ["Ga", 0.6667, 0.8333, 0.4842], ["Ga", 0.5, 0.0, 0.4842], ["Ga", 0.6667, 0.3333, 0.4842], ["Ga", 0.8333, 0.6667, 0.4842], ["Ga", 0.8333, 0.1667, 0.4842], ["N", 0.1667, 0.6667, 0.4707], ["N", 0.3333, 1.0, 0.4707], ["N", 0.1667, 0.1667, 0.4707], ["N", 0.3333, 0.5, 0.4707], ["N", 0.5, 0.8333, 0.4707], ["N", 0.5, 0.3333, 0.4707], ["N", 0.6667, 0.6667, 0.4707], ["N", 0.8333, 1.0, 0.4707], ["N", 0.6667, 0.1667, 0.4707], ["N", 0.8333, 0.5, 0.4707], ["N", 0.0, 0.8333, 0.4707], ["N", 1.0, 0.3333, 0.4707], ["Ga", 0.1667, 0.6667, 0.4292], ["Ga", 0.3333, 1.0, 0.4292], ["Ga", 0.1667, 0.1667, 0.4292], ["Ga", 0.3333, 0.5, 0.4292], ["Ga", 0.5, 0.8333, 0.4292], ["Ga", 0.5, 0.3333, 0.4292], ["Ga", 0.6667, 0.6667, 0.4292], ["Ga", 0.8333, 1.0, 0.4292], ["Ga", 0.6667, 0.1667, 0.4292], ["Ga", 0.8333, 0.5, 0.4292], ["Ga", 0.0, 0.8333, 0.4292], ["Ga", 1.0, 0.3333, 0.4292], ["N", 0.0, 0.5, 0.4157], ["N", 0.1667, 0.8333, 0.4157], ["N", 0.0, 0.0, 0.4157], ["N", 0.1667, 0.3333, 0.4157], ["N", 0.3333, 0.6667, 0.4157], ["N", 0.3333, 0.1667, 0.4157], ["N", 0.5, 0.5, 0.4157], ["N", 0.6667, 0.8333, 0.4157], ["N", 0.5, 0.0, 0.4157], ["N", 0.6667, 0.3333, 0.4157], ["N", 0.8333, 0.6667, 0.4157], ["N", 0.8333, 0.1667, 0.4157], ["Ga", 0.0, 0.5, 0.3742], ["Ga", 0.1667, 0.8333, 0.3742], ["Ga", 0.0, 0.0, 0.3742], ["Ga", 0.1667, 0.3333, 0.3742], ["Ga", 0.3333, 0.6667, 0.3742], ["Ga", 0.3333, 0.1667, 0.3742], ["Ga", 0.5, 0.5, 0.3742], ["Ga", 0.6667, 0.8333, 0.3742], ["Ga", 0.5, 0.0, 0.3742], ["Ga", 0.6667, 0.3333, 0.3742], ["Ga", 0.8333, 0.6667, 0.3742], ["Ga", 0.8333, 0.1667, 0.3742], ["N", 0.1667, 0.6667, 0.3606], ["N", 0.3333, 1.0, 0.3606], ["N", 0.1667, 0.1667, 0.3606], ["N", 0.3333, 0.5, 0.3606], ["N", 0.5, 0.8333, 0.3606], ["N", 0.5, 0.3333, 0.3606], ["N", 0.6667, 0.6667, 0.3606], ["N", 0.8333, 1.0, 0.3606], ["N", 0.6667, 0.1667, 0.3606], ["N", 0.8333, 0.5, 0.3606], ["N", 0.0, 0.8333, 0.3606], ["N", 1.0, 0.3333, 0.3606], ["H", 0.3333, 1.0, 0.339], ["H", 0.1667, 0.1667, 0.339], ["H", 0.3333, 0.5, 0.339], ["H", 0.5, 0.8333, 0.339], ["H", 0.6667, 0.6667, 0.339], ["H", 0.6667, 0.1667, 0.339], ["H", 0.8333, 0.5, 0.339], ["H", 0.0, 0.8333, 0.339], ["H", 1.0, 0.3333, 0.339], ["Ga", 0.9994, 0.5051, 0.9985], ["Ga", 0.1801, 0.8321, 0.9979], ["Ga", 0.9934, 0.9852, 0.9997], ["Ga", 0.1672, 0.3318, 0.0086], ["Ga", 0.3284, 0.6562, 0.999], ["Ga", 0.3264, 0.1622, 0.9974], ["Ga", 0.5025, 0.4895, 0.996], ["Ga", 0.6585, 0.8313, 0.0003], ["Ga", 0.502, 0.0077, 0.0019], ["Ga", 0.6722, 0.3321, 0.9959], ["Ga", 0.8354, 0.6677, 0.0074], ["Ga", 0.8389, 0.1672, 0.0004], ["N", 0.1674, 0.6633, 0.0138], ["N", 0.3314, 0.0018, 0.014], ["N", 0.1569, 0.1581, 0.0138], ["N", 0.3404, 0.4953, 0.0139], ["N", 0.4917, 0.8301, 0.0133], ["N", 0.5005, 0.3254, 0.0117], ["N", 0.6641, 0.6644, 0.0125], ["N", 0.831, 0.9952, 0.0136], ["N", 0.6762, 0.1714, 0.0138], ["N", 0.8323, 0.4987, 0.014], ["N", 0.0092, 0.8294, 0.0141], ["N", 0.0018, 0.3387, 0.0135], ["Ga", 0.1668, 0.6668, 0.0545], ["Ga", 0.3325, 0.0003, 0.0548], ["Ga", 0.1663, 0.1635, 0.0556], ["Ga", 0.3369, 0.5021, 0.0556], ["Ga", 0.4983, 0.8331, 0.0547], ["Ga", 0.5004, 0.3319, 0.0532], ["Ga", 0.6642, 0.666, 0.0551], ["Ga", 0.8331, 0.9995, 0.0548], ["Ga", 0.6679, 0.1682, 0.0548], ["Ga", 0.8326, 0.4973, 0.0554], ["Ga", 0.0035, 0.8343, 0.0557], ["Ga", 0.9982, 0.3344, 0.0557], ["N", 0.0, 0.5, 0.0686], ["N", 0.1667, 0.8333, 0.0686], ["N", 0.0, 0.0, 0.0686], ["N", 0.1667, 0.3333, 0.0686], ["N", 0.3333, 0.6667, 0.0686], ["N", 0.3333, 0.1667, 0.0686], ["N", 0.5, 0.5, 0.0686], ["N", 0.6667, 0.8333, 0.0686], ["N", 0.5, 0.0, 0.0686], ["N", 0.6667, 0.3333, 0.0686], ["N", 0.8333, 0.6667, 0.0686], ["N", 0.8333, 0.1667, 0.0686], ["Ga", 0.0, 0.5, 0.11], ["Ga", 0.1667, 0.8333, 0.11], ["Ga", 0.0, 0.0, 0.11], ["Ga", 0.1667, 0.3333, 0.11], ["Ga", 0.3333, 0.6667, 0.11], ["Ga", 0.3333, 0.1667, 0.11], ["Ga", 0.5, 0.5, 0.11], ["Ga", 0.6667, 0.8333, 0.11], ["Ga", 0.5, 0.0, 0.11], ["Ga", 0.6667, 0.3333, 0.11], ["Ga", 0.8333, 0.6667, 0.11], ["Ga", 0.8333, 0.1667, 0.11], ["N", 0.1667, 0.6667, 0.1236], ["N", 0.3333, 1.0, 0.1236], ["N", 0.1667, 0.1667, 0.1236], ["N", 0.3333, 0.5, 0.1236], ["N", 0.5, 0.8333, 0.1236], ["N", 0.5, 0.3333, 0.1236], ["N", 0.6667, 0.6667, 0.1236], ["N", 0.8333, 1.0, 0.1236], ["N", 0.6667, 0.1667, 0.1236], ["N", 0.8333, 0.5, 0.1236], ["N", 0.0, 0.8333, 0.1236], ["N", 1.0, 0.3333, 0.1236], ["Ga", 0.1667, 0.6667, 0.165], ["Ga", 0.3333, 1.0, 0.165], ["Ga", 0.1667, 0.1667, 0.165], ["Ga", 0.3333, 0.5, 0.165], ["Ga", 0.5, 0.8333, 0.165], ["Ga", 0.5, 0.3333, 0.165], ["Ga", 0.6667, 0.6667, 0.165], ["Ga", 0.8333, 1.0, 0.165], ["Ga", 0.6667, 0.1667, 0.165], ["Ga", 0.8333, 0.5, 0.165], ["Ga", 0.0, 0.8333, 0.165], ["Ga", 1.0, 0.3333, 0.165], ["N", 0.0, 0.5, 0.1786], ["N", 0.1667, 0.8333, 0.1786], ["N", 0.0, 0.0, 0.1786], ["N", 0.1667, 0.3333, 0.1786], ["N", 0.3333, 0.6667, 0.1786], ["N", 0.3333, 0.1667, 0.1786], ["N", 0.5, 0.5, 0.1786], ["N", 0.6667, 0.8333, 0.1786], ["N", 0.5, 0.0, 0.1786], ["N", 0.6667, 0.3333, 0.1786], ["N", 0.8333, 0.6667, 0.1786], ["N", 0.8333, 0.1667, 0.1786], ["Ga", 0.0, 0.5, 0.22], ["Ga", 0.1667, 0.8333, 0.22], ["Ga", 0.0, 0.0, 0.22], ["Ga", 0.1667, 0.3333, 0.22], ["Ga", 0.3333, 0.6667, 0.22], ["Ga", 0.3333, 0.1667, 0.22], ["Ga", 0.5, 0.5, 0.22], ["Ga", 0.6667, 0.8333, 0.22], ["Ga", 0.5, 0.0, 0.22], ["Ga", 0.6667, 0.3333, 0.22], ["Ga", 0.8333, 0.6667, 0.22], ["Ga", 0.8333, 0.1667, 0.22], ["N", 0.1667, 0.6667, 0.2336], ["N", 0.3333, 1.0, 0.2336], ["N", 0.1667, 0.1667, 0.2336], ["N", 0.3333, 0.5, 0.2336], ["N", 0.5, 0.8333, 0.2336], ["N", 0.5, 0.3333, 0.2336], ["N", 0.6667, 0.6667, 0.2336], ["N", 0.8333, 1.0, 0.2336], ["N", 0.6667, 0.1667, 0.2336], ["N", 0.8333, 0.5, 0.2336], ["N", 0.0, 0.8333, 0.2336], ["N", 1.0, 0.3333, 0.2336], ["H", 0.3333, 1.0, 0.2552], ["H", 0.1667, 0.1667, 0.2552], ["H", 0.3333, 0.5, 0.2552], ["H", 0.5, 0.8333, 0.2552], ["H", 0.6667, 0.6667, 0.2552], ["H", 0.6667, 0.1667, 0.2552], ["H", 0.8333, 0.5, 0.2552], ["H", 0.0, 0.8333, 0.2552], ["H", 1.0, 0.3333, 0.2552], ["O", 0.2962, 0.6022, 0.9619], ["Sr", 0.0286, 0.7251, 0.8553], ["Zr", 0.873, 0.4353, 0.7907], ["O", 0.9377, 0.905, 0.9636], ["Zr", 0.2817, 0.5876, 0.7268], ["O", 0.9662, 0.8935, 0.6836], ["Sr", 0.814, 0.5903, 0.9288], ["O", 0.9948, 0.9991, 0.6307], ["O", 0.1129, 0.5464, 0.7519], ["O", 0.644, 0.7546, 0.6935], ["O", 0.7092, 0.3933, 0.8925], ["O", 0.1958, 0.9477, 0.7984], ["O", 0.5259, 0.4344, 0.8435], ["Sr", 0.7922, 0.3578, 0.6557], ["Zr", 0.4919, 0.9377, 0.9341], ["O", 0.3255, 0.5139, 0.7642], ["O", 0.332, 0.1404, 0.6359], ["O", 0.7278, 0.7313, 0.9001], ["Sr", 0.5963, 0.0107, 0.8696], ["O", 0.7848, 0.6078, 0.85], ["O", 0.3123, 0.2375, 0.9006], ["Zr", 0.8549, 0.2325, 0.7325], ["O", 0.1844, 0.225, 0.7851], ["Sr", 0.8517, 0.3074, 0.9215], ["O", 0.4584, 0.9541, 0.7981], ["O", 0.3376, 0.7094, 0.6354], ["O", 0.9494, 0.9396, 0.7844], ["O", 0.0735, 0.293, 0.7317], ["O", 0.1704, 0.3471, 0.8593], ["Zr", 0.8351, 0.9922, 0.9432], ["O", 0.9455, 0.6116, 0.6684], ["O", 0.8991, 0.2626, 0.7774], ["Sr", 0.2665, 0.6057, 0.8721], ["O", 0.8802, 0.4075, 0.8359], ["O", 0.655, 0.8201, 0.844], ["O", 0.7904, 0.386, 0.7472], ["O", 0.1785, 0.1773, 0.68], ["Zr", 0.3658, 0.0095, 0.8265], ["O", 0.8301, 0.048, 0.7152], ["Sr", 0.1864, 0.3052, 0.9338], ["O", 0.8471, 0.1949, 0.8729], ["O", 0.052, 0.5036, 0.6318], ["Sr", 0.3749, 0.981, 0.7517], ["O", 0.0463, 0.945, 0.8502], ["O", 0.3017, 0.1756, 0.8326], ["O", 0.6383, 0.8479, 0.9619], ["O", 0.5156, 0.0655, 0.9653], ["O", 0.5671, 0.476, 0.7487], ["O", 0.1175, 0.8243, 0.6292], ["Sr", 0.9714, 0.5949, 0.7179], ["O", 0.6564, 0.8094, 0.6345], ["Zr", 0.1364, 0.6847, 0.6557], ["Zr", 0.3381, 0.3245, 0.8646], ["Zr", 0.1603, 0.643, 0.935], ["O", 0.9433, 0.1149, 0.8255], ["Zr", 0.0117, 0.8045, 0.7737], ["O", 0.13, 0.8691, 0.741], ["Zr", 0.0988, 0.0624, 0.8153], ["O", 0.2221, 0.8323, 0.9597], ["O", 0.1751, 0.6073, 0.692], ["O", 0.0549, 0.711, 0.9083], ["O", 0.7132, 0.3646, 0.9585], ["O", 0.9935, 0.5303, 0.9603], ["Sr", 0.4299, 0.3465, 0.6686], ["O", 0.6841, 0.9906, 0.9155], ["O", 0.4053, 0.7854, 0.7353], ["O", 0.4607, 0.0462, 0.9072], ["Zr", 0.1305, 0.9966, 0.6589], ["Sr", 0.7803, 0.6755, 0.6584], ["O", 0.2769, 0.1613, 0.9606], ["Zr", 0.455, 0.0294, 0.667], ["Sr", 0.7341, 0.9485, 0.796], ["Sr", 0.4474, 0.3564, 0.7897], ["O", 0.6895, 0.3939, 0.802], ["O", 0.6329, 0.0896, 0.7353], ["Sr", 0.8783, 0.9806, 0.8735], ["O", 0.5126, 0.48, 0.9578], ["O", 0.673, 0.4473, 0.627], ["Sr", 0.0995, 0.3552, 0.6743], ["O", 0.5294, 0.9026, 0.6807], ["O", 0.1128, 0.454, 0.8106], ["Zr", 0.128, 0.3608, 0.7735], ["O", 0.4338, 0.2098, 0.7474], ["O", 0.4708, 0.5337, 0.6363], ["O", 0.2915, 0.8249, 0.8458], ["O", 0.6717, 0.5031, 0.6988], ["Zr", 0.6048, 0.3296, 0.7277], ["O", 0.9962, 0.0751, 0.9168], ["O", 0.3633, 0.7538, 0.9131], ["Zr", 0.688, 0.3844, 0.8497], ["Sr", 0.5053, 0.6483, 0.9302], ["Zr", 0.6756, 0.6509, 0.7295], ["Sr", 0.2607, 0.6919, 0.7938], ["Zr", 0.4808, 0.6933, 0.6612], ["O", 0.544, 0.0561, 0.6308], ["Sr", 0.156, 0.9696, 0.9268], ["O", 0.8909, 0.1734, 0.9622], ["O", 0.1118, 0.4686, 0.9113], ["O", 0.6566, 0.8037, 0.7516], ["Zr", 0.9826, 0.2951, 0.8428], ["Zr", 0.6369, 0.6483, 0.863], ["O", 0.2539, 0.9065, 0.6756], ["Sr", 0.8217, 0.002, 0.6629], ["O", 0.0057, 0.6453, 0.7966], ["O", 0.5467, 0.1683, 0.8443], ["O", 0.8525, 0.6912, 0.7462], ["O", 0.5453, 0.2125, 0.6878], ["Sr", 0.4991, 0.2593, 0.9332], ["O", 0.3687, 0.5342, 0.6913], ["O", 0.4371, 0.5393, 0.8811], ["Sr", 0.0641, 0.0595, 0.7256], ["O", 0.8703, 0.202, 0.6351], ["O", 0.8927, 0.3384, 0.6978], ["Zr", 0.6172, 0.9072, 0.7211]]}, "structure_after_r2scan": {"lattice_angstrom": [[9.567, 5.524, 0.0], [-9.567, 5.524, 0.0], [0.0, 0.0, 47.218]], "sites_fractional": [["Ga", 0.0102, 0.5017, 0.594], ["Ga", 0.1593, 0.8342, 0.5926], ["Ga", 0.9924, 0.9963, 0.5931], ["Ga", 0.1692, 0.3337, 0.5871], ["Ga", 0.3331, 0.6763, 0.5961], ["Ga", 0.3349, 0.1617, 0.5978], ["Ga", 0.5018, 0.5054, 0.5988], ["Ga", 0.6649, 0.8327, 0.5957], ["Ga", 0.5064, 0.0097, 0.5935], ["Ga", 0.6722, 0.3542, 0.5921], ["Ga", 0.8231, 0.6474, 0.5922], ["Ga", 0.8366, 0.1738, 0.5974], ["N", 0.1699, 0.6718, 0.5802], ["N", 0.3325, 0.9999, 0.5808], ["N", 0.1689, 0.1646, 0.5814], ["N", 0.3352, 0.5068, 0.5821], ["N", 0.5016, 0.8377, 0.5814], ["N", 0.4935, 0.3352, 0.5824], ["N", 0.6638, 0.6654, 0.5812], ["N", 0.8275, 0.0029, 0.5814], ["N", 0.6737, 0.1815, 0.5811], ["N", 0.8479, 0.5006, 0.5774], ["N", 0.9878, 0.8269, 0.5798], ["N", 0.0027, 0.3331, 0.5798], ["Ga", 0.1673, 0.6672, 0.5393], ["Ga", 0.3336, 0.0003, 0.5396], ["Ga", 0.1676, 0.1647, 0.5391], ["Ga", 0.3361, 0.5035, 0.5396], ["Ga", 0.5003, 0.834, 0.5399], ["Ga", 0.4979, 0.3334, 0.5403], ["Ga", 0.666, 0.6668, 0.5397], ["Ga", 0.8314, 0.0004, 0.54], ["Ga", 0.6687, 0.1692, 0.5398], ["Ga", 0.8356, 0.5003, 0.5376], ["Ga", 0.9979, 0.8318, 0.5389], ["Ga", 0.9979, 0.3329, 0.5386], ["N", 0.0, 0.5, 0.5257], ["N", 0.1667, 0.8333, 0.5257], ["N", 0.0, 0.0, 0.5257], ["N", 0.1667, 0.3333, 0.5257], ["N", 0.3333, 0.6667, 0.5257], ["N", 0.3333, 0.1667, 0.5257], ["N", 0.5, 0.5, 0.5257], ["N", 0.6667, 0.8333, 0.5257], ["N", 0.5, 0.0, 0.5257], ["N", 0.6667, 0.3333, 0.5257], ["N", 0.8333, 0.6667, 0.5257], ["N", 0.8333, 0.1667, 0.5257], ["Ga", 0.0, 0.5, 0.4842], ["Ga", 0.1667, 0.8333, 0.4842], ["Ga", 0.0, 0.0, 0.4842], ["Ga", 0.1667, 0.3333, 0.4842], ["Ga", 0.3333, 0.6667, 0.4842], ["Ga", 0.3333, 0.1667, 0.4842], ["Ga", 0.5, 0.5, 0.4842], ["Ga", 0.6667, 0.8333, 0.4842], ["Ga", 0.5, 0.0, 0.4842], ["Ga", 0.6667, 0.3333, 0.4842], ["Ga", 0.8333, 0.6667, 0.4842], ["Ga", 0.8333, 0.1667, 0.4842], ["N", 0.1667, 0.6667, 0.4707], ["N", 0.3333, 1.0, 0.4707], ["N", 0.1667, 0.1667, 0.4707], ["N", 0.3333, 0.5, 0.4707], ["N", 0.5, 0.8333, 0.4707], ["N", 0.5, 0.3333, 0.4707], ["N", 0.6667, 0.6667, 0.4707], ["N", 0.8333, 1.0, 0.4707], ["N", 0.6667, 0.1667, 0.4707], ["N", 0.8333, 0.5, 0.4707], ["N", 0.0, 0.8333, 0.4707], ["N", 1.0, 0.3333, 0.4707], ["Ga", 0.1667, 0.6667, 0.4292], ["Ga", 0.3333, 1.0, 0.4292], ["Ga", 0.1667, 0.1667, 0.4292], ["Ga", 0.3333, 0.5, 0.4292], ["Ga", 0.5, 0.8333, 0.4292], ["Ga", 0.5, 0.3333, 0.4292], ["Ga", 0.6667, 0.6667, 0.4292], ["Ga", 0.8333, 1.0, 0.4292], ["Ga", 0.6667, 0.1667, 0.4292], ["Ga", 0.8333, 0.5, 0.4292], ["Ga", 0.0, 0.8333, 0.4292], ["Ga", 1.0, 0.3333, 0.4292], ["N", 0.0, 0.5, 0.4157], ["N", 0.1667, 0.8333, 0.4157], ["N", 0.0, 0.0, 0.4157], ["N", 0.1667, 0.3333, 0.4157], ["N", 0.3333, 0.6667, 0.4157], ["N", 0.3333, 0.1667, 0.4157], ["N", 0.5, 0.5, 0.4157], ["N", 0.6667, 0.8333, 0.4157], ["N", 0.5, 0.0, 0.4157], ["N", 0.6667, 0.3333, 0.4157], ["N", 0.8333, 0.6667, 0.4157], ["N", 0.8333, 0.1667, 0.4157], ["Ga", 0.0, 0.5, 0.3742], ["Ga", 0.1667, 0.8333, 0.3742], ["Ga", 0.0, 0.0, 0.3742], ["Ga", 0.1667, 0.3333, 0.3742], ["Ga", 0.3333, 0.6667, 0.3742], ["Ga", 0.3333, 0.1667, 0.3742], ["Ga", 0.5, 0.5, 0.3742], ["Ga", 0.6667, 0.8333, 0.3742], ["Ga", 0.5, 0.0, 0.3742], ["Ga", 0.6667, 0.3333, 0.3742], ["Ga", 0.8333, 0.6667, 0.3742], ["Ga", 0.8333, 0.1667, 0.3742], ["N", 0.1667, 0.6667, 0.3606], ["N", 0.3333, 1.0, 0.3606], ["N", 0.1667, 0.1667, 0.3606], ["N", 0.3333, 0.5, 0.3606], ["N", 0.5, 0.8333, 0.3606], ["N", 0.5, 0.3333, 0.3606], ["N", 0.6667, 0.6667, 0.3606], ["N", 0.8333, 1.0, 0.3606], ["N", 0.6667, 0.1667, 0.3606], ["N", 0.8333, 0.5, 0.3606], ["N", 0.0, 0.8333, 0.3606], ["N", 1.0, 0.3333, 0.3606], ["H", 0.3333, 1.0, 0.339], ["H", 0.1667, 0.1667, 0.339], ["H", 0.3333, 0.5, 0.339], ["H", 0.5, 0.8333, 0.339], ["H", 0.6667, 0.6667, 0.339], ["H", 0.6667, 0.1667, 0.339], ["H", 0.8333, 0.5, 0.339], ["H", 0.0, 0.8333, 0.339], ["H", 1.0, 0.3333, 0.339], ["Ga", 0.9969, 0.5066, 0.9992], ["Ga", 0.1811, 0.8313, 0.9974], ["Ga", 0.9908, 0.9851, 0.999], ["Ga", 0.1679, 0.3333, 0.0073], ["Ga", 0.3242, 0.653, 0.9983], ["Ga", 0.3218, 0.1609, 0.9976], ["Ga", 0.5057, 0.4914, 0.9963], ["Ga", 0.6563, 0.8268, 0.0009], ["Ga", 0.5023, 0.0077, 0.0021], ["Ga", 0.6691, 0.3294, 0.9958], ["Ga", 0.8368, 0.6677, 0.0068], ["Ga", 0.8369, 0.1661, 0.0], ["N", 0.1669, 0.6637, 0.014], ["N", 0.3307, 0.0015, 0.0138], ["N", 0.154, 0.1584, 0.0139], ["N", 0.3411, 0.496, 0.0136], ["N", 0.4892, 0.8285, 0.0131], ["N", 0.4977, 0.3238, 0.0117], ["N", 0.6657, 0.6635, 0.0134], ["N", 0.8287, 0.9944, 0.0137], ["N", 0.6756, 0.1708, 0.0141], ["N", 0.8283, 0.4965, 0.0145], ["N", 0.0104, 0.8304, 0.0134], ["N", 0.0011, 0.3387, 0.0128], ["Ga", 0.1671, 0.6672, 0.0545], ["Ga", 0.3323, 0.0002, 0.0546], ["Ga", 0.1657, 0.1639, 0.0554], ["Ga", 0.3369, 0.502, 0.0552], ["Ga", 0.4976, 0.8327, 0.0545], ["Ga", 0.5001, 0.3316, 0.0531], ["Ga", 0.6648, 0.6657, 0.0552], ["Ga", 0.8328, 0.9995, 0.0547], ["Ga", 0.668, 0.1683, 0.0548], ["Ga", 0.8318, 0.4973, 0.0554], ["Ga", 0.0038, 0.8345, 0.0552], ["Ga", 0.9983, 0.3343, 0.0552], ["N", 0.0, 0.5, 0.0686], ["N", 0.1667, 0.8333, 0.0686], ["N", 0.0, 0.0, 0.0686], ["N", 0.1667, 0.3333, 0.0686], ["N", 0.3333, 0.6667, 0.0686], ["N", 0.3333, 0.1667, 0.0686], ["N", 0.5, 0.5, 0.0686], ["N", 0.6667, 0.8333, 0.0686], ["N", 0.5, 0.0, 0.0686], ["N", 0.6667, 0.3333, 0.0686], ["N", 0.8333, 0.6667, 0.0686], ["N", 0.8333, 0.1667, 0.0686], ["Ga", 0.0, 0.5, 0.11], ["Ga", 0.1667, 0.8333, 0.11], ["Ga", 0.0, 0.0, 0.11], ["Ga", 0.1667, 0.3333, 0.11], ["Ga", 0.3333, 0.6667, 0.11], ["Ga", 0.3333, 0.1667, 0.11], ["Ga", 0.5, 0.5, 0.11], ["Ga", 0.6667, 0.8333, 0.11], ["Ga", 0.5, 0.0, 0.11], ["Ga", 0.6667, 0.3333, 0.11], ["Ga", 0.8333, 0.6667, 0.11], ["Ga", 0.8333, 0.1667, 0.11], ["N", 0.1667, 0.6667, 0.1236], ["N", 0.3333, 1.0, 0.1236], ["N", 0.1667, 0.1667, 0.1236], ["N", 0.3333, 0.5, 0.1236], ["N", 0.5, 0.8333, 0.1236], ["N", 0.5, 0.3333, 0.1236], ["N", 0.6667, 0.6667, 0.1236], ["N", 0.8333, 1.0, 0.1236], ["N", 0.6667, 0.1667, 0.1236], ["N", 0.8333, 0.5, 0.1236], ["N", 0.0, 0.8333, 0.1236], ["N", 1.0, 0.3333, 0.1236], ["Ga", 0.1667, 0.6667, 0.165], ["Ga", 0.3333, 1.0, 0.165], ["Ga", 0.1667, 0.1667, 0.165], ["Ga", 0.3333, 0.5, 0.165], ["Ga", 0.5, 0.8333, 0.165], ["Ga", 0.5, 0.3333, 0.165], ["Ga", 0.6667, 0.6667, 0.165], ["Ga", 0.8333, 1.0, 0.165], ["Ga", 0.6667, 0.1667, 0.165], ["Ga", 0.8333, 0.5, 0.165], ["Ga", 0.0, 0.8333, 0.165], ["Ga", 1.0, 0.3333, 0.165], ["N", 0.0, 0.5, 0.1786], ["N", 0.1667, 0.8333, 0.1786], ["N", 0.0, 0.0, 0.1786], ["N", 0.1667, 0.3333, 0.1786], ["N", 0.3333, 0.6667, 0.1786], ["N", 0.3333, 0.1667, 0.1786], ["N", 0.5, 0.5, 0.1786], ["N", 0.6667, 0.8333, 0.1786], ["N", 0.5, 0.0, 0.1786], ["N", 0.6667, 0.3333, 0.1786], ["N", 0.8333, 0.6667, 0.1786], ["N", 0.8333, 0.1667, 0.1786], ["Ga", 0.0, 0.5, 0.22], ["Ga", 0.1667, 0.8333, 0.22], ["Ga", 0.0, 0.0, 0.22], ["Ga", 0.1667, 0.3333, 0.22], ["Ga", 0.3333, 0.6667, 0.22], ["Ga", 0.3333, 0.1667, 0.22], ["Ga", 0.5, 0.5, 0.22], ["Ga", 0.6667, 0.8333, 0.22], ["Ga", 0.5, 0.0, 0.22], ["Ga", 0.6667, 0.3333, 0.22], ["Ga", 0.8333, 0.6667, 0.22], ["Ga", 0.8333, 0.1667, 0.22], ["N", 0.1667, 0.6667, 0.2336], ["N", 0.3333, 1.0, 0.2336], ["N", 0.1667, 0.1667, 0.2336], ["N", 0.3333, 0.5, 0.2336], ["N", 0.5, 0.8333, 0.2336], ["N", 0.5, 0.3333, 0.2336], ["N", 0.6667, 0.6667, 0.2336], ["N", 0.8333, 1.0, 0.2336], ["N", 0.6667, 0.1667, 0.2336], ["N", 0.8333, 0.5, 0.2336], ["N", 0.0, 0.8333, 0.2336], ["N", 1.0, 0.3333, 0.2336], ["H", 0.3333, 1.0, 0.2552], ["H", 0.1667, 0.1667, 0.2552], ["H", 0.3333, 0.5, 0.2552], ["H", 0.5, 0.8333, 0.2552], ["H", 0.6667, 0.6667, 0.2552], ["H", 0.6667, 0.1667, 0.2552], ["H", 0.8333, 0.5, 0.2552], ["H", 0.0, 0.8333, 0.2552], ["H", 1.0, 0.3333, 0.2552], ["O", 0.272, 0.5853, 0.962], ["Sr", 0.9962, 0.7096, 0.8569], ["Zr", 0.8294, 0.4115, 0.7911], ["O", 0.9276, 0.9052, 0.9636], ["Zr", 0.278, 0.5842, 0.7275], ["O", 0.9596, 0.8941, 0.684], ["Sr", 0.788, 0.5791, 0.9309], ["O", 0.9871, 0.9964, 0.631], ["O", 0.1119, 0.5409, 0.753], ["O", 0.6323, 0.7516, 0.6938], ["O", 0.6795, 0.3759, 0.8934], ["O", 0.1591, 0.9231, 0.8001], ["O", 0.4946, 0.4081, 0.8446], ["Sr", 0.7842, 0.3599, 0.656], ["Zr", 0.4445, 0.9214, 0.9358], ["O", 0.3191, 0.4928, 0.7618], ["O", 0.33, 0.1383, 0.6369], ["O", 0.6947, 0.7102, 0.8993], ["Sr", 0.5469, 0.9709, 0.8715], ["O", 0.7527, 0.5835, 0.8495], ["O", 0.2825, 0.2172, 0.9013], ["Zr", 0.8432, 0.2262, 0.7335], ["O", 0.1571, 0.2142, 0.7871], ["Sr", 0.8101, 0.2772, 0.9194], ["O", 0.4298, 0.9454, 0.7987], ["O", 0.3286, 0.7021, 0.6357], ["O", 0.9206, 0.9247, 0.7841], ["O", 0.0531, 0.2803, 0.7338], ["O", 0.1261, 0.3094, 0.8621], ["Zr", 0.8066, 0.9766, 0.9431], ["O", 0.9398, 0.6112, 0.671], ["O", 0.8858, 0.2615, 0.7799], ["Sr", 0.2309, 0.5783, 0.8702], ["O", 0.8542, 0.3927, 0.8358], ["O", 0.6143, 0.7904, 0.8439], ["O", 0.7789, 0.3792, 0.7472], ["O", 0.1636, 0.174, 0.6801], ["Zr", 0.3361, 0.9964, 0.8278], ["O", 0.8158, 0.041, 0.7158], ["Sr", 0.1401, 0.2817, 0.9304], ["O", 0.8079, 0.1714, 0.871], ["O", 0.0394, 0.5044, 0.6323], ["Sr", 0.3619, 0.9777, 0.7511], ["O", 0.014, 0.9282, 0.8508], ["O", 0.2709, 0.1544, 0.8329], ["O", 0.6272, 0.8216, 0.9628], ["O", 0.5169, 0.0646, 0.9655], ["O", 0.5809, 0.4705, 0.7526], ["O", 0.1178, 0.8251, 0.6301], ["Sr", 0.9687, 0.5931, 0.7201], ["O", 0.6501, 0.806, 0.6347], ["Zr", 0.129, 0.683, 0.6572], ["Zr", 0.3039, 0.3001, 0.8649], ["Zr", 0.1369, 0.6317, 0.9339], ["O", 0.9059, 0.0885, 0.8253], ["Zr", 0.9847, 0.7917, 0.7732], ["O", 0.1177, 0.8481, 0.743], ["Zr", 0.0663, 0.0442, 0.8155], ["O", 0.235, 0.834, 0.959], ["O", 0.1667, 0.5997, 0.6925], ["O", 0.0338, 0.7066, 0.9096], ["O", 0.7035, 0.3545, 0.9583], ["O", 0.9829, 0.5546, 0.9629], ["Sr", 0.4097, 0.3412, 0.6718], ["O", 0.647, 0.9765, 0.9179], ["O", 0.3935, 0.783, 0.7351], ["O", 0.4095, 0.0268, 0.9094], ["Zr", 0.1222, 0.9944, 0.6594], ["Sr", 0.7746, 0.6777, 0.6616], ["O", 0.265, 0.1575, 0.9612], ["Zr", 0.445, 0.0292, 0.666], ["Sr", 0.6967, 0.9223, 0.7969], ["Sr", 0.4195, 0.3413, 0.7882], ["O", 0.6421, 0.348, 0.8032], ["O", 0.619, 0.0855, 0.7358], ["Sr", 0.84, 0.9573, 0.8725], ["O", 0.5302, 0.4907, 0.9583], ["O", 0.7159, 0.4963, 0.6224], ["Sr", 0.0855, 0.3521, 0.6744], ["O", 0.5185, 0.9004, 0.6802], ["O", 0.1149, 0.4517, 0.814], ["Zr", 0.117, 0.3622, 0.7749], ["O", 0.4076, 0.2043, 0.7423], ["O", 0.468, 0.5265, 0.6369], ["O", 0.2616, 0.8096, 0.8466], ["O", 0.642, 0.49, 0.699], ["Zr", 0.5923, 0.3225, 0.727], ["O", 0.9606, 0.0522, 0.9151], ["O", 0.3357, 0.7362, 0.9116], ["Zr", 0.6564, 0.3584, 0.8508], ["Sr", 0.4797, 0.6341, 0.9298], ["Zr", 0.6515, 0.6399, 0.7304], ["Sr", 0.223, 0.6913, 0.7955], ["Zr", 0.474, 0.6893, 0.6611], ["O", 0.5412, 0.054, 0.6306], ["Sr", 0.1404, 0.9653, 0.9253], ["O", 0.8769, 0.1638, 0.9614], ["O", 0.0743, 0.4528, 0.9118], ["O", 0.6324, 0.792, 0.7517], ["Zr", 0.9491, 0.2717, 0.8415], ["Zr", 0.6025, 0.621, 0.8627], ["O", 0.2453, 0.906, 0.6772], ["Sr", 0.8128, 0.0026, 0.663], ["O", 0.9611, 0.6216, 0.7943], ["O", 0.5121, 0.1429, 0.8483], ["O", 0.8421, 0.706, 0.7409], ["O", 0.5415, 0.2119, 0.686], ["Sr", 0.4815, 0.257, 0.9333], ["O", 0.363, 0.5317, 0.6915], ["O", 0.4005, 0.5134, 0.8812], ["Sr", 0.0472, 0.0509, 0.7262], ["O", 0.866, 0.2045, 0.6352], ["O", 0.8777, 0.3282, 0.698], ["Zr", 0.6035, 0.9032, 0.7207]]}, "definitions": "The barrier for holes is the channel's valence edge less the insulator's, and that for electrons is the insulator's conduction edge less the channel's. By our own rule, the glass's valence edge passes over one filled level for every 20 anions, which in oxides usually puts it 0.2 to 0.7 eV under the highest, and with nitrogen can put it further. Its conduction edge passes over up to as many empty levels that are spread over fewer than ten atoms.", "run_times": ["r²SCAN and HSE06 on the channel's crystal (4 atoms): 11 s on 16 vCPUs (Intel Xeon).", "melt, quench and vibrations of the glass with PET-MAD, 6 runs (100 atoms): 1,918 to 2,003 s each on 4 vCPUs (AMD EPYC).", "r²SCAN relaxation of the glass in the DFT code, 6 runs (100 atoms): 253 to 902 s each on 16 vCPUs (AMD EPYC, Intel Xeon).", "levels of the glass in the DFT code, once with HSE06 and twice with dielectric-dependent PBE0, 6 runs (100 atoms): 263 to 706 s each on 16 vCPUs (AMD EPYC, Intel Xeon).", "melt and quench of the insulator on the channel with PET-MAD, 10 runs (282 atoms): 787 to 1,663 s each on 16 vCPUs (AMD EPYC, Intel Xeon).", "r²SCAN relaxation of the stack in the DFT code, 10 runs (372 atoms): 418 to 1,068 s each on 16 vCPUs (AMD EPYC, Intel Xeon)."]}